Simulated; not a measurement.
{"material": "Pd(111) on CaO(110) (rock salt structure)", "family": "metal films on oxides and halides", "design": {"metal": "Pd(111)", "substrate": "CaO(110)"}, "interface": "Pd(111) on CaO(110) (rock salt structure)", "metal_structure": "fcc", "model": "A clean film on a clean face, at 0 K. It is strained to a common cell with at least six of its atoms to a layer, and never to a smaller one or a multiple of that, even where the two lattices match, so it usually meets the face at many different sites. The work of adhesion is the work to part them, or twice the metal's surface energy if that is less. The contact angle follows from it by the Young–Dupré equation.", "method": "r²SCAN+rVV10 with PAW at 450 eV, in the DFT code. The learned potential PET-MAD searched for the face's reconstruction and the film's placing, and DFT relaxed the lowest that it found, with the ceramic's lower half held and the film's outer layers rigid. There is no dipole correction. Each material's crystal and surface energy, and an insulator's band edges, were calculated once beforehand, and aren't among this design's timed runs.", "check_against_measurements": {"summary": "The work of adhesion was compared with published wetting, mostly read at second hand (Harding 1970, Ogino 1973, Li 1992, Gladkikh 2015, and others). Nearly all is of liquid drops, whose works were divided by 0.78, the median ratio of the liquids' measured tensions to the calculated surface energies. On 46 pairs, changes were 0.73 J/m² off, against 0.84 for predicting none, but changes of substrate alone were no better than predicting none, and Fe, Co and Ni on silica came out about 1 J/m² too low. So the least change is supported only for a change of metal. A single contact angle, fitted to all pairs, does better, at 0.60. Pairs that reacted in the laboratory were left out, though some are allowed here, such as Ti on MgO. The angle was not scored, and the height and the barrier are unchecked. Three pairs that were found later, on Y₂O₃ and BaTiO₃, were missed by 0.4 to 0.6 J/m², and leave those figures nearly as they are. Only 16 of the listed crystals were compared, so the rest are unchecked, as are films of Sb, Bi and compounds.", "properties": {"work of adhesion": {"bar": "missed, with an error in a change of 0.73 J/m² where at most 0.45 was allowed, and 73% of signs right where 80% were needed", "least_change_taken_as_resolved": "0.8 J/m²"}}, "failed": {"a work of adhesion's change between two substrates": "an error in a change of 0.68 J/m², against a bar of 0.45 and 0.60 for predicting no change"}}, "work_of_adhesion_J_per_m2": 1.78, "work_to_part_J_per_m2": 1.78, "work_to_part_before_sides_relax_J_per_m2": 2.07, "work_to_part_by_PET_MAD_J_per_m2": 1.42, "given_back_as_sides_relax_J_per_m2": {"film": 0.25, "ceramic": 0.04}, "contact_angle_degrees": 93, "metal_surface_energy_J_per_m2": 1.89, "ceramic_surface_energy_mean_of_both_faces_J_per_m2": 1.89, "first_layer_above_highest_ceramic_atom_angstrom": 2.32, "first_layer_to_nearest_ceramic_atom": {"Pd–Ca": {"least_angstrom": 2.64, "mean_angstrom": 3.04, "film_atoms": 10, "film_atoms_near_the_least": 5, "near_means_within_angstrom": 0.35}, "Pd–O": {"least_angstrom": 2.12, "mean_angstrom": 2.99, "film_atoms": 10, "film_atoms_near_the_least": 4, "near_means_within_angstrom": 0.35}}, "in_the_top_angstrom_of_a_cell_of_the_bare_face": "1 Ca and 1 O", "area_angstrom2": 64.6, "film_principal_strains": [0.0028, -0.0174], "angle_as_laid_between_film_shortest_in_plane_bond_and_face_shortest_repeat_degrees": 0.0, "k_mesh": [5, 2, 1], "electron_barrier_with_HSE06_edges_eV": 2.73, "ceramic_HSE06_gap_on_its_mesh_eV": 5.31, "barrier_range_over_the_middle_atoms_eV": 0.59, "barrier_definition": "The bulk's HSE06 conduction edge, lined up on the electrostatic potential at the slab's middle atoms, less the slab's r²SCAN+rVV10 Fermi level. The range is the span of those atoms' line-ups. That span is between single sites of a thin, relaxed slab, and isn't the mean's error. In 173 test designs the innermost atoms alone moved the mean by at most about 0.25 eV.", "bulk_HSE06_and_r2SCAN_edges_seconds_on_16_CPUs": 8, "structure_relaxed_by_PET_MAD": {"cell_angstrom": [[0.0, 4.78, 0.0], [-13.519, 0.0, 0.0], [0.0, 0.0, 26.831]], "elements": ["Ca", "Ca", "Ca", "Ca", "O", "O", "O", "O", "Ca", "Ca", "Ca", "Ca", "O", "O", "O", "O", "Ca", "Ca", "Ca", "Ca", "O", "O", "O", "O", "Ca", "Ca", "Ca", "Ca", "O", "O", "O", "O", "Ca", "Ca", "Ca", "Ca", "O", "O", "O", "O", "Pd", "Pd", "Pd", "Pd", "Pd", "Pd", "Pd", "Pd", "Pd", "Pd", "Pd", "Pd", "Pd", "Pd", "Pd", "Pd", "Pd", "Pd", "Pd", "Pd", "Pd", "Pd", "Pd", "Pd", "Pd", "Pd", "Pd", "Pd", "Pd", "Pd", "Pd", "Pd", "Pd", "Pd", "Pd", "Pd", "Pd", "Pd", "Pd", "Pd"], "positions_angstrom": [[-8.452, 2.391, 5.5], [-5.073, 2.391, 5.5], [-1.693, 2.391, 5.5], [-11.832, 2.391, 5.5], [-8.449, 4.779, 5.531], [-5.069, 4.779, 5.531], [-1.689, 4.779, 5.531], [-11.828, 4.779, 5.531], [-10.138, 4.778, 7.042], [-6.759, 4.778, 7.042], [-3.379, 4.778, 7.042], [-13.518, 4.778, 7.042], [-10.14, 2.39, 7.043], [-6.76, 2.39, 7.043], [-3.38, 2.39, 7.043], [-0.001, 2.39, 7.043], [-8.45, 2.39, 8.796], [-5.07, 2.39, 8.796], [-1.69, 2.39, 8.796], [-11.829, 2.39, 8.796], [-8.45, 0.0, 8.796], [-5.07, 0.0, 8.796], [-1.69, 0.0, 8.796], [-11.829, 0.0, 8.796], [-10.138, -0.002, 10.479], [-6.776, -0.002, 10.501], [-3.38, -0.003, 10.563], [-13.5, -0.002, 10.5], [-10.139, 2.389, 10.452], [-6.774, 2.389, 10.471], [-3.38, 2.388, 10.513], [0.014, 2.389, 10.472], [-8.474, 2.386, 12.085], [-5.102, 2.384, 12.114], [-1.66, 2.384, 12.112], [-11.803, 2.387, 12.085], [-8.496, 4.78, 12.079], [-5.146, 4.776, 12.116], [-1.612, 4.776, 12.115], [-11.781, 4.78, 12.079], [-10.126, 7.108, 14.567], [-8.74, 4.728, 14.161], [-12.88, 7.1, 14.633], [-11.512, 4.726, 14.16], [-15.551, 7.141, 14.753], [-14.258, 4.73, 14.154], [-18.208, 7.143, 14.749], [-16.884, 4.762, 14.492], [-20.887, 7.104, 14.624], [-19.51, 4.733, 14.17], [-10.124, 4.131, 16.617], [-8.784, 6.48, 16.842], [-12.823, 4.124, 16.645], [-11.464, 6.48, 16.846], [-15.511, 4.092, 16.808], [-14.155, 6.45, 16.895], [-18.256, 4.091, 16.809], [-16.884, 6.436, 16.927], [-20.945, 4.122, 16.646], [-19.613, 6.449, 16.89], [-10.123, 5.671, 19.085], [-8.771, 3.281, 19.085], [-12.826, 5.671, 19.085], [-11.475, 3.281, 19.085], [-15.53, 5.671, 19.085], [-14.178, 3.281, 19.085], [-18.234, 5.671, 19.085], [-16.882, 3.281, 19.085], [-20.938, 5.671, 19.085], [-19.586, 3.281, 19.085], [-10.123, 7.264, 21.331], [-8.771, 4.874, 21.331], [-12.826, 7.264, 21.331], [-11.475, 4.874, 21.331], [-15.53, 7.264, 21.331], [-14.178, 4.874, 21.331], [-18.234, 7.264, 21.331], [-16.882, 4.874, 21.331], [-20.938, 7.264, 21.331], [-19.586, 4.874, 21.331]]}, "structure_relaxed_by_DFT": {"cell_angstrom": [[0.0, 4.78, 0.0], [-13.519, 0.0, 0.0], [0.0, 0.0, 26.831]], "elements": ["Ca", "Ca", "Ca", "Ca", "O", "O", "O", "O", "Ca", "Ca", "Ca", "Ca", "O", "O", "O", "O", "Ca", "Ca", "Ca", "Ca", "O", "O", "O", "O", "Ca", "Ca", "Ca", "Ca", "O", "O", "O", "O", "Ca", "Ca", "Ca", "Ca", "O", "O", "O", "O", "Pd", "Pd", "Pd", "Pd", "Pd", "Pd", "Pd", "Pd", "Pd", "Pd", "Pd", "Pd", "Pd", "Pd", "Pd", "Pd", "Pd", "Pd", "Pd", "Pd", "Pd", "Pd", "Pd", "Pd", "Pd", "Pd", "Pd", "Pd", "Pd", "Pd", "Pd", "Pd", "Pd", "Pd", "Pd", "Pd", "Pd", "Pd", "Pd", "Pd"], "positions_angstrom": [[-8.452, 2.391, 5.5], [-5.073, 2.391, 5.5], [-1.693, 2.391, 5.5], [-11.832, 2.391, 5.5], [-8.449, 4.779, 5.531], [-5.069, 4.779, 5.531], [-1.689, 4.779, 5.531], [-11.828, 4.779, 5.531], [-10.138, 4.778, 7.042], [-6.759, 4.778, 7.042], [-3.379, 4.778, 7.042], [-13.518, 4.778, 7.042], [-10.14, 2.39, 7.043], [-6.76, 2.39, 7.043], [-3.38, 2.39, 7.043], [-0.001, 2.39, 7.043], [-8.45, 2.39, 8.796], [-5.07, 2.39, 8.796], [-1.69, 2.39, 8.796], [-11.829, 2.39, 8.796], [-8.45, 0.0, 8.796], [-5.07, 0.0, 8.796], [-1.69, 0.0, 8.796], [-11.829, 0.0, 8.796], [-10.139, 0.007, 10.464], [-6.777, 0.009, 10.488], [-3.379, 0.012, 10.542], [-13.501, 0.009, 10.49], [-10.139, 2.398, 10.461], [-6.774, 2.399, 10.481], [-3.38, 2.401, 10.522], [0.014, 2.399, 10.482], [-8.478, 2.4, 12.071], [-5.109, 2.408, 12.092], [-1.652, 2.409, 12.093], [-11.799, 2.4, 12.07], [-8.491, 4.798, 12.058], [-5.143, 4.804, 12.099], [-1.616, 4.805, 12.102], [-11.785, 4.798, 12.059], [-10.128, 7.181, 14.528], [-8.743, 4.783, 14.16], [-12.886, 7.182, 14.585], [-11.514, 4.783, 14.159], [-15.56, 7.211, 14.709], [-14.256, 4.798, 14.17], [-18.213, 7.211, 14.705], [-16.887, 4.827, 14.469], [-20.888, 7.182, 14.581], [-19.518, 4.798, 14.168], [-10.126, 4.109, 16.6], [-8.782, 6.448, 16.764], [-12.834, 4.101, 16.63], [-11.469, 6.448, 16.765], [-15.518, 4.078, 16.775], [-14.162, 6.418, 16.811], [-18.253, 4.078, 16.773], [-16.886, 6.414, 16.852], [-20.938, 4.101, 16.628], [-19.609, 6.418, 16.809], [-10.124, 5.632, 19.008], [-8.772, 3.243, 19.008], [-12.828, 5.632, 19.008], [-11.476, 3.243, 19.008], [-15.532, 5.632, 19.008], [-14.18, 3.243, 19.008], [-18.236, 5.632, 19.008], [-16.884, 3.243, 19.008], [-20.939, 5.632, 19.008], [-19.588, 3.243, 19.008], [-10.124, 7.226, 21.255], [-8.772, 4.836, 21.255], [-12.828, 7.226, 21.255], [-11.476, 4.836, 21.255], [-15.532, 7.226, 21.255], [-14.18, 4.836, 21.255], [-18.236, 7.226, 21.255], [-16.884, 4.836, 21.255], [-20.939, 7.226, 21.255], [-19.588, 4.836, 21.255]]}, "run_times": ["search of a film's placings with PET-MAD (80 atoms): 59 s on 16 vCPUs (AMD EPYC).", "r²SCAN+rVV10 relaxation of a slab, 5 runs (40 to 80 atoms): 16 to 138 s each on 16 vCPUs (AMD EPYC).", "r²SCAN+rVV10 levels of a slab (80 atoms): 58 s on 16 vCPUs (AMD EPYC)."]}